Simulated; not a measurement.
{"formula": "K3CeSc2S6", "space_group": "C2/m", "property": "refractive index and optical absorption", "method": {"name": "r²SCAN by independent particles, moved to HSE06's gap, without excitons, local fields, phonons or spin–orbit coupling", "program": "dft", "known_error": "We have no test on magnets, and in our tests on 54 other crystals with direct gaps over 1.2 eV, it missed the refractive index measured below the gap by 3% on average."}, "notes": ["Spin–orbit coupling, which is left out, splits a partly filled f shell, and may change the gap and this spectrum markedly.", "The onsets share the error of HSE06's gap. We have no test on such magnets, and in our tests on 44 magnetic insulators of 3d metals HSE06 missed the measured gap by 0.7 eV on average.", "Coordinates of k are in the reciprocal axes of the conventional cell.", "The remaining notes are on the crystal's structure and ground state.", "r²SCAN leaves the 4f electron of trivalent Ce at the Fermi level, which can make an insulator a metal. A partly filled 4f shell has several states in r²SCAN, and a calculation can end in one that is up to 0.1 eV per atom above the lowest.", "Beside the open 4f shell of trivalent Ce, Eu or Yb, the gap in r²SCAN usually opens at the 4f levels, and was 4 to 8 times too narrow in our tests on five oxides.", "r²SCAN can choose the wrong magnetic order, or give one to a crystal that really has none."], "caution": "Some of these results are doubtful; see the notes after them.", "values": {"refractive_index_at_long_wavelengths": 2.05, "electronic_permittivity": 4.22, "refractive_index_at_589_nm": 2.12, "refractive_index_at_589_nm_by_polarisation": {"perpendicular to the ab plane": 2.03, "along b": 2.16, "along a": 2.16}, "birefringence_at_long_wavelengths": 0.109, "birefringence_at_589_nm": 0.13, "abbe_number": null, "onset_of_direct_absorption_at_1_per_μm_eV": 2.8, "onset_above_band_gap_eV": 0.08, "onset_of_direct_absorption_at_10_per_μm_eV": 5.28, "direct_absorption_at_589_nm_per_μm": 0, "efficiency_of_an_ideal_solar_cell_0.5_μm_thick_by_direct_absorption_percent": 5.5}, "structure": {"cell": {"a": 6.873, "b": 11.908, "c": 7.64, "beta": 107.55}, "sites": [["K", "2a", 0, 0, 0], ["K", "4g", 0, 0.337, 0], ["Ce", "2d", 0, 0.5, 0.5], ["Sc", "4h", 0, 0.1672, 0.5], ["S", "4i", 0.2103, 0, 0.6968], ["S", "8j", 0.244, 0.3223, 0.6977]], "relaxed_in": "r²SCAN", "starting_structure": "a calculated one from the Alexandria database"}, "ground_state": {"method": "r²SCAN", "program": "dft", "energy_above_hull_meV_per_atom": 23, "magnetic_order": "ferromagnetic", "kind_of_order_is_decided_in_this_method": false}, "notes_on_the_results": {"notes": ["Every transition is moved up by 2.22 eV, which makes the least direct gap 2.72 eV, as in HSE06. That is also its band gap.", "The transition across r²SCAN's least direct gap, at the zone-boundary point k = (0, 1, 0), is weak: its Kane energy 2|p|²/m is 0.01 eV, as a mean over polarisations. The first transition at that point whose mean Kane energy is 1 eV or more lies 2.52 eV higher.", "Some polarisation reaches 1 per μm at 2.77 eV, but from 3.80 to 4.80 eV none does, and only at 4.81 eV do they all. The first polarisation lies at 9° from a and the last along b, 90° apart. In between, the strongest absorption falls back to 0.02 per μm, at 4.29 eV.", "Up to 10 eV, the mean ε₂, smoothed by 0.1 eV, has peaks of 0.27 at 3.0 eV, 8.0 at 5.6 eV, 7.2 at 7.6 eV and 5.6 at 9.5 eV.", "The mean index rises by 0.0568 from 656 to 486 nm, for an Abbe number of 19.7, which doesn't count, since the crystal absorbs at or near those wavelengths.", "Sunlight (AM1.5G) offers 3.8 mA/cm² above the band gap of 2.72 eV, of which a film 500 nm thick on a mirror, with no reflection at its front, absorbs 2.5. With only the radiative loss of a perfect absorber with that gap, a film's efficiency would be 5.5%. That is as uncertain as the absorption near the edge.", "The shift exceeds the gap that it corrects, so the strength of the absorption near the edge is uncertain. Where that absorption is strong, the index is uncertain too, even at long wavelengths. In a magnet one shift for all transitions is crude, and those within an ion's own shell, which colour many such crystals, are missing. r²SCAN misplaces the f levels of Ce, so the transitions from or to them are unreliable.", "A weaker band lies below the main absorption, and the onset at 1 per μm may be either's.", "The remaining notes are on the crystal's structure and ground state.", "The magnetic order is undecided, since the lowest states are too close to rank with confidence."]}, "run_times": {"this_property": ["HSE06 single point with band energies (12 atoms, 3×3×3 k-mesh, bands at 5 k-points, spin-polarised): 98 s on 16 vCPUs (AMD EPYC).", "r²SCAN single point with independent-particle optics, 2 runs (12 atoms, 160 k-points, spin-polarised): 48 s (1 k-point for the optics, 41 empty bands) and 8.6 min (77 empty bands, k·p interpolation between the k-points) on 16 vCPUs (Intel Xeon).", "Together these used 2.9 vCPU-hours."]}}